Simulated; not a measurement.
{"formula": "Mg2Ag5Ga4", "space_group": "Immm", "property": "Bader charges", "method": {"name": "r²SCAN, with Bader's analysis of the density", "program": "our DFT code", "known_error": "In our tests on over 100 crystals, our DFT code's and VASP's mean charges of an element differed by 0.01 e in the median, and by about 0.3 e at most, in perchlorates, where our DFT code's match a calculation with all the electrons."}, "notes": ["A Bader charge is not an oxidation state: in a salt it's usually smaller, and in an alloy it also counts how the atoms share the space.", "Our own script averages the atoms' charges, and gives any maximum of the density on a bond between two like atoms of a non-metal or metalloid to those atoms.", "Electrons between the atoms, as in an electride, count as an atom's unless the density has a maximum there."], "values": {"mean_charges_e": {"Mg": 1.53, "Ag": -0.41, "Ga": -0.25}, "mean_basin_volumes_Å3": {"Mg": 8.0, "Ag": 21.9, "Ga": 20.0}}, "structure": {"cell": {"a": 5.44, "b": 8.533, "c": 8.86}, "sites": [["Mg", "4i", 0, 0, 0.254], ["Ag", "2b", 0, 0.5, 0.5], ["Ag", "8n", 0.2514, 0.3058, 0], ["Ga", "8l", 0, 0.3361, 0.2542]], "relaxed_in": "r²SCAN", "starting_structure": "a calculated one from the Alexandria database"}, "ground_state": {"method": "r²SCAN", "program": "our DFT code", "energy_above_hull_meV_per_atom": 82, "magnetic_order": "none"}, "notes_on_the_results": {"notes": ["The remaining notes are on the crystal's structure and ground state.", "The crystal's relaxation began in space group C2/m with 11 atoms in the primitive cell, and ended within 0.03 Å of the higher symmetry of space group Immm."]}, "run_times": {"this_property": ["Our DFT code, r²SCAN single point with Bader charges (11 atoms, 500 k-points): 7 s on 16 vCPUs (AMD EPYC)."]}}